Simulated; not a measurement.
{"material": "Hf0.5Zr0.5O2 with Ca on 6.25% of the cation sites and compensating vacancies on 3.12% of the O sites, as a (111) film at 0% biaxial strain", "series": ["Hf0.5Zr0.5O2 with n Ca on cation sites and n anion vacancies, in a cell of 32 formula units, as a (111) film at 0% strain: the number n changes", "Hf0.5Zr0.5O2 with 2 X on cation sites and 2 anion vacancies, in a cell of 32 formula units, as a (111) film at 0% strain: the element X changes", "Fluorite oxides with 2 Ca on cation sites and 2 anion vacancies, in a cell of 32 formula units, as a (111) film at 0% strain: the host changes", "Hf0.5Zr0.5O2 with 2 Ca on cation sites and 2 anion vacancies, in a cell of 32 formula units, as a (111) film: the strain changes"], "method": "Plane-wave PAW DFT in our DFT code, with static nuclei, in a neutral periodic cell of 32 formula units, Hf15Zr15Ca2O62. Structures were searched with the learned potential PET-MAD, which also proposed the steps, and relaxed on r²SCAN+rVV10's forces at the k-point (¼, ¼, ¼). Values in r²SCAN, PBEsol and LDA are each relaxed again in that functional, on its own lattice, and HSE06's are single points on the r²SCAN+rVV10 structures. Energies, gaps and charges are taken on four k-points that include Γ, after a search for lower electronic states, which also tries spin in the main method, and in the others if the gap is narrow. A gap is between the last filled and the first empty level there, a defect's included. The smooth cutoff is centred at 570 eV, or 510 eV in HSE06. The film is a bulk cell with no surfaces, whose plane is held at this strain from the same composition's stress-free polar phase (positive is tensile). It can stretch and shear out of that plane. The polar phase's long axis is a, its polar and spacer layers alternate along b, and its polar axis is c. Space groups are those of the pure oxides. Each phase was tested for a plateau by relaxing its atoms further, towards 0.001 eV/Å, and then its cell if they moved, and any fall of over 0.5 meV per formula unit was kept. The cations are in one fixed quasi-random arrangement. Coordinations are Hoppe's effective ones, with their weighted bond lengths. PET-MAD tried each compensating vacancy or guest anion on each site in turn, separately in each stress-free phase. With several such vacancies that reaches only a few of their arrangements, so a phase's lowest one may lie several to tens of meV per formula unit under the one that is given. The search for the tetragonal phase leans against forms in which Hf and Zr lose their eighth bond, and of two searches for a sevenfold phase, one that keeps it whole is preferred to one that half collapses. Each rival phase is clamped to the same plane, in the lowest of the orientations that fit it best. The polar phase has the film's named orientation, and is listed again in its own lowest one, which is the fair match for its rivals. Lattices are in the first one's axes. The orientations that are tried follow the pure phase's shape and symmetry, so with dopants or vacancies an untried one can lie lower. The other methods keep the main one's orientations, which needn't be their lowest, as the functionals differ in how far they favour a denser one. A phase that wasn't found may last in an orientation that fits less well. Two cells' levels are lined up by the mean electrostatic potential at their O atoms. There is no vibrational, surface or interface energy.", "known_errors": ["The checks against measurements give mean differences, for r²SCAN+rVV10 unless another method is named. Our marks were set beforehand. A value's is in brackets, and changes between compositions or stresses have to be within 50% of their size, with 80% going the right way.", "The polar phase's lattice constants, against measured ones of HfO2 with Ce, Y or Zr and of ZrO2: 0.6% off on 16 values (mark 1%). This met our marks.", "The HSE06 gap, against a film of Hf0.5Zr0.5O2: 6% too high on 1 value (mark 10%). This met our marks.", "The tetragonal phase's energy over the monoclinic's at 0 K, against the heats of that change in hot HfO2 and ZrO2: 28% too high on 2 values (mark 30%); the change is 98% off. This missed our marks.", "Whether the dopants with which one lab found a high remanent polarisation (Y, La, Sr, Ba, Nd, Sm and Er) favour polar over monoclinic HfO2, at 6.25%, more than those with a low one (Al, Ga, In, Mg, Co and Ni): 42 of 42 pairs go the right way. This met our marks. The order within either group wasn't tested.", "Which way HfO2's phases move with more Y, Sr, Ba, Mg or Ce, against experiment: 5 of 6 go the right way. This met our marks. The wrong one is Mg's.", "Other dopants weren't checked, nor the effects of vacancies or strain.", "VASP's r²SCAN+rVV10 differs by 6% on 23 energies (of 36 meV per formula unit on average).", "In undoped crystals, on 33 energies (of 47 meV per formula unit on average), the differences from the RPA are 6% for r²SCAN+rVV10, 33% for r²SCAN, 13% for PBEsol, 35% for LDA and 50% for HSE06.", "A doped cell's stress-free phases are searched twice, the second time harder. So a lower form may remain.", "Another quasi-random arrangement of the dopants changed 84 energies between phases by 24% on average, and 28 meV per formula unit at most."], "doubts": ["Some of these results are doubtful; see the notes after them."], "energy_over_the_polar_phase_meV_per_formula_unit": {"monoclinic (P2₁/c)": {"r²SCAN+rVV10": 55.1, "r²SCAN": 37.8, "PBEsol": 45.3, "HSE06": 25.9, "methods_agree_on_the_sign": "yes among these, but there is no value in LDA"}, "antipolar orthorhombic (Pbca)": {"r²SCAN+rVV10": -17.4, "r²SCAN": -14.2, "PBEsol": -14.4, "LDA": -15.8, "HSE06": -11.9, "methods_agree_on_the_sign": "yes"}, "tetragonal (P4₂/nmc)": {"methods_agree_on_the_sign": "yes"}, "best-oriented polar": {"r²SCAN+rVV10": 0.0, "r²SCAN": 0.0, "PBEsol": 0.0, "LDA": 0.0, "HSE06": 0.0, "methods_agree_on_the_sign": "too close to tell"}}, "lowest_of_these": {"r²SCAN+rVV10": "antipolar or tetragonal (within 2 meV)", "r²SCAN": "antipolar", "PBEsol": "antipolar or tetragonal (within 2 meV)", "LDA": "tetragonal", "HSE06": "tetragonal or antipolar (within 2 meV)"}, "changes": {"from": "Hf0.5Zr0.5O2 with Ca on 6.25% of the cation sites and compensating vacancies on 3.12% of the O sites, stress-free", "the monoclinic (P2₁/c) phase's energy over that of the polar phase in the film's named orientation, in meV per formula unit": {"r²SCAN+rVV10": 80.2, "r²SCAN": 78.6, "PBEsol": 87.0, "HSE06": 78.9, "methods_agree_on_the_sign": "yes among these, but there is no value in LDA"}, "the antipolar orthorhombic (Pbca) phase's energy over that of the polar phase in the film's named orientation, in meV per formula unit": {"r²SCAN+rVV10": 0.5, "r²SCAN": 0.6, "PBEsol": 0.4, "LDA": 0.4, "HSE06": 0.0, "methods_agree_on_the_sign": "too close to tell"}, "the tetragonal (P4₂/nmc) phase's energy over that of the polar phase in the film's named orientation, in meV per formula unit": {"methods_agree_on_the_sign": "yes", "note": "In the other case the tetragonal cell has lost many of its eighth bonds."}, "the polar phase's gap, in eV": {"r²SCAN+rVV10": 0.0, "r²SCAN": -0.01, "PBEsol": 0.0, "LDA": 0.0, "HSE06": 0.0, "methods_agree_on_the_sign": "too close to tell"}, "the polar phase's last filled and first empty levels, in eV": {"HSE06": [0.0, 0.0]}}, "phases": {"polar orthorhombic (Pca2₁)": {"search": "PET-MAD relaxed 17 starts, of which 17 kept this phase, and r²SCAN+rVV10 refined 1.", "r²SCAN+rVV10": {"a_b_c_A": [5.252, 5.048, 5.107], "volume_per_cation_site_A3": 33.85, "by_element": {"Ca": {"coordination": 5.9, "bond_A": 2.309, "bader_charge_e": 1.58}, "Hf": {"coordination": 6.6, "bond_A": 2.125, "bader_charge_e": 2.72}, "Zr": {"coordination": 6.5, "bond_A": 2.139, "bader_charge_e": 2.68}, "O": {"coordination": 3.4, "bond_A": 2.136, "bader_charge_e": -1.36}}, "mean_anion_shifts_from_fluorite_A": {"tetragonal_along_a": 0.334, "polar_along_c": 0.263, "antipolar_along_c": 0.26}, "mean_stress_in_the_plane_GPa": 0.1, "rms_shift_from_the_pure_phase_A": 0.12}, "r²SCAN": {"a_b_c_A": [5.267, 5.059, 5.122]}, "PBEsol": {"a_b_c_A": [5.243, 5.042, 5.101]}, "LDA": {"a_b_c_A": [5.196, 5.005, 5.059]}, "gap_eV": {"r²SCAN+rVV10": 3.95, "r²SCAN": 4.02, "PBEsol": 3.55, "LDA": 3.52, "HSE06": 5.09}, "lowest_sites_found": [{"what": "anion vacancy", "bonded_sites": ["Ca", "Hf", "Zr"], "nearest_dopant_A": 2.0, "nearest_vacancy_A": 6.9}, {"what": "anion vacancy", "bonded_sites": ["Ca", "Hf", "Zr"], "nearest_dopant_A": 2.0, "nearest_vacancy_A": 6.9}]}, "monoclinic (P2₁/c)": {"search": "PET-MAD relaxed 18 starts, of which 18 kept this phase, and r²SCAN+rVV10 refined 2.", "r²SCAN+rVV10": {"a_b_c_A": [5.095, 5.176, 5.39], "angles_deg": [85.5, 88.6, 90.4], "volume_per_cation_site_A3": 35.42, "by_element": {"Ca": {"coordination": 5.8, "bond_A": 2.303, "bader_charge_e": 1.59}, "Hf": {"coordination": 6.1, "bond_A": 2.11, "bader_charge_e": 2.72}, "Zr": {"coordination": 6.1, "bond_A": 2.128, "bader_charge_e": 2.68}, "O": {"coordination": 3.2, "bond_A": 2.127, "bader_charge_e": -1.36}}, "mean_stress_in_the_plane_GPa": 2.9}, "r²SCAN": {"a_b_c_A": [5.105, 5.191, 5.417], "angles_deg": [85.4, 88.5, 90.4]}, "PBEsol": {"a_b_c_A": [5.089, 5.173, 5.39], "angles_deg": [85.4, 88.5, 90.3]}, "gap_eV": {"r²SCAN+rVV10": 4.13, "r²SCAN": 4.21, "PBEsol": 3.72, "HSE06": 5.25}, "last_filled_and_first_empty_levels'_shifts_from_the_polar_phase_eV": {"HSE06": [-0.05, 0.11]}, "lowest_sites_found": [{"what": "anion vacancy", "bonded_sites": ["Ca", "Hf", "Zr"], "nearest_dopant_A": 2.1, "nearest_vacancy_A": 7.4}, {"what": "anion vacancy", "bonded_sites": ["Ca", "Hf", "Zr"], "nearest_dopant_A": 2.1, "nearest_vacancy_A": 7.4}]}, "antipolar orthorhombic (Pbca)": {"search": "PET-MAD relaxed 22 starts, of which 22 kept this phase, and r²SCAN+rVV10 refined 3.", "r²SCAN+rVV10": {"a_b_c_A": [5.259, 5.022, 5.107], "angles_deg": [90.2, 89.9, 90.2], "volume_per_cation_site_A3": 33.72, "by_element": {"Ca": {"coordination": 5.8, "bond_A": 2.314, "bader_charge_e": 1.59}, "Hf": {"coordination": 6.6, "bond_A": 2.125, "bader_charge_e": 2.72}, "Zr": {"coordination": 6.6, "bond_A": 2.146, "bader_charge_e": 2.68}, "O": {"coordination": 3.4, "bond_A": 2.139, "bader_charge_e": -1.36}}, "mean_stress_in_the_plane_GPa": 0.9}, "r²SCAN": {"a_b_c_A": [5.271, 5.035, 5.121], "angles_deg": [90.2, 90.0, 90.2]}, "PBEsol": {"a_b_c_A": [5.252, 5.016, 5.1], "angles_deg": [90.2, 89.9, 90.2]}, "LDA": {"a_b_c_A": [5.208, 4.977, 5.057], "angles_deg": [90.3, 89.9, 90.2]}, "gap_eV": {"r²SCAN+rVV10": 4.14, "r²SCAN": 4.21, "PBEsol": 3.71, "LDA": 3.67, "HSE06": 5.29}, "last_filled_and_first_empty_levels'_shifts_from_the_polar_phase_eV": {"HSE06": [-0.12, 0.08]}, "lowest_sites_found": [{"what": "anion vacancy", "bonded_sites": ["Ca", "Hf", "Zr"], "nearest_dopant_A": 2.0, "nearest_vacancy_A": 6.6}, {"what": "anion vacancy", "bonded_sites": ["Ca", "Hf", "Hf"], "nearest_dopant_A": 2.0, "nearest_vacancy_A": 6.6}]}, "tetragonal (P4₂/nmc)": {"search": "PET-MAD relaxed 27 starts, of which 27 kept this phase, and r²SCAN+rVV10 refined 4.", "r²SCAN+rVV10": {"a_b_c_A": [5.18, 5.093, 5.104], "angles_deg": [89.5, 90.9, 90.3], "volume_per_cation_site_A3": 33.66, "by_element": {"Ca": {"coordination": 6.7, "bond_A": 2.361, "bader_charge_e": 1.6}, "Hf": {"coordination": 6.5, "bond_A": 2.125, "bader_charge_e": 2.73}, "Zr": {"coordination": 6.8, "bond_A": 2.161, "bader_charge_e": 2.69}, "O": {"coordination": 3.4, "bond_A": 2.15, "bader_charge_e": -1.36}}, "mean_stress_in_the_plane_GPa": 1.1, "rms_shift_from_the_pure_phase_A": 0.32, "share_of_Hf_and_Zr_with_eight_bonds_of_those_that_vacancies_allow": 0.53}, "r²SCAN": {"a_b_c_A": [5.192, 5.11, 5.122], "angles_deg": [89.4, 90.9, 90.3]}, "PBEsol": {"a_b_c_A": [5.171, 5.086, 5.097], "angles_deg": [89.5, 90.9, 90.4]}, "LDA": {"a_b_c_A": [5.119, 5.043, 5.055], "angles_deg": [89.5, 90.9, 90.5]}, "gap_eV": {"r²SCAN+rVV10": 4.44, "r²SCAN": 4.34, "PBEsol": 3.94, "LDA": 3.96, "HSE06": 5.6}, "last_filled_and_first_empty_levels'_shifts_from_the_polar_phase_eV": {"HSE06": [-0.01, 0.49]}, "lowest_sites_found": [{"what": "anion vacancy", "bonded_sites": ["Ca", "Hf", "Zr", "Zr"], "nearest_dopant_A": 2.1, "nearest_vacancy_A": 3.3}, {"what": "anion vacancy", "bonded_sites": ["Ca", "Hf", "Hf", "Zr"], "nearest_dopant_A": 2.1, "nearest_vacancy_A": 3.3}]}, "best-oriented polar": {"search": "PET-MAD relaxed 22 starts, of which 22 kept this phase, and r²SCAN+rVV10 refined 2.", "r²SCAN+rVV10": {"a_b_c_A": [5.252, 5.048, 5.107], "volume_per_cation_site_A3": 33.85, "by_element": {"Ca": {"coordination": 5.9, "bond_A": 2.309, "bader_charge_e": 1.58}, "Hf": {"coordination": 6.6, "bond_A": 2.125, "bader_charge_e": 2.72}, "Zr": {"coordination": 6.5, "bond_A": 2.139, "bader_charge_e": 2.68}, "O": {"coordination": 3.4, "bond_A": 2.136, "bader_charge_e": -1.36}}, "mean_stress_in_the_plane_GPa": 0.1}, "r²SCAN": {"a_b_c_A": [5.267, 5.059, 5.122]}, "PBEsol": {"a_b_c_A": [5.243, 5.042, 5.101]}, "LDA": {"a_b_c_A": [5.196, 5.005, 5.059]}, "gap_eV": {"r²SCAN+rVV10": 3.95, "r²SCAN": 4.02, "PBEsol": 3.55, "LDA": 3.52, "HSE06": 5.09}, "last_filled_and_first_empty_levels'_shifts_from_the_polar_phase_eV": {"HSE06": [0.0, 0.0]}}, "non-polar orthorhombic (Pbcn)": {"not_found": "It wasn't found without stress, so it wasn't tried as a film."}}, "r²SCAN+rVV10_structure_of_the_polar_phase": {"cell_A": [[10.504, 0.005, 0.007], [-0.01, 10.095, 0.007], [-0.01, 0.005, 10.214]], "fractional_positions": {"Ca": "0.0115 0.0061 0.0095; 0.2378 0.5101 0.2543", "Hf": "0.0175 0.0110 0.4959; 0.9815 0.2420 0.7499; 0.0196 0.5072 0.4977; 0.9879 0.7411 0.2524; 0.2654 0.2409 0.5027; 0.2681 0.7427 0.4971; 0.5010 0.2364 0.2615; 0.4850 0.2413 0.7504; 0.5083 0.5078 0.9977; 0.5137 0.5127 0.4977; 0.4812 0.7418 0.2493; 0.7358 0.0115 0.7488; 0.7664 0.2431 0.9994; 0.7690 0.2420 0.5012; 0.7475 0.7368 0.0100", "Zr": "0.9853 0.2459 0.2486; 0.0146 0.5139 0.0042; 0.9912 0.7339 0.7336; 0.2344 0.0130 0.2536; 0.2303 0.0054 0.7461; 0.2568 0.2333 0.9823; 0.2340 0.5062 0.7492; 0.2642 0.7434 0.9981; 0.5152 0.0107 0.0034; 0.5171 0.0072 0.5017; 0.4836 0.7421 0.7488; 0.7443 0.0093 0.2459; 0.7337 0.5085 0.2543; 0.7328 0.5081 0.7529; 0.7655 0.7445 0.5016", "O": "0.1436 0.1554 0.1296; 0.1184 0.1508 0.3768; 0.1310 0.1445 0.6226; 0.1204 0.1527 0.8663; 0.0621 0.4097 0.1729; 0.1779 0.4062 0.4471; 0.0633 0.4125 0.6844; 0.1863 0.4146 0.9383; 0.1210 0.6645 0.1175; 0.1156 0.6513 0.3798; 0.1358 0.6442 0.6219; 0.1121 0.6413 0.8691; 0.0718 0.9151 0.2097; 0.1894 0.9181 0.4410; 0.0629 0.9098 0.6762; 0.1766 0.8985 0.9143; 0.3879 0.1390 0.1256; 0.3725 0.1113 0.3751; 0.3861 0.1081 0.6249; 0.3666 0.0997 0.8734; 0.4234 0.3494 0.4161; 0.3163 0.3365 0.6826; 0.4277 0.3418 0.9263; 0.3867 0.6152 0.1192; 0.3754 0.6168 0.3796; 0.3827 0.6044 0.6248; 0.3637 0.6080 0.8729; 0.3264 0.8560 0.1690; 0.4324 0.8484 0.4224; 0.3196 0.8406 0.6745; 0.4380 0.8444 0.9254; 0.6375 0.1434 0.1279; 0.6242 0.1422 0.3786; 0.6348 0.1476 0.6274; 0.6133 0.1442 0.8783; 0.5450 0.4080 0.1761; 0.6739 0.4041 0.4260; 0.5656 0.4103 0.6793; 0.6803 0.4132 0.9311; 0.6285 0.6395 0.1298; 0.6168 0.6470 0.3770; 0.6341 0.6426 0.6270; 0.6110 0.6436 0.8783; 0.5779 0.9046 0.1738; 0.6857 0.9090 0.4253; 0.5709 0.9087 0.6766; 0.6952 0.9103 0.9271; 0.8794 0.1208 0.1294; 0.8694 0.1065 0.3773; 0.8841 0.1072 0.6231; 0.8602 0.1152 0.8696; 0.8087 0.3462 0.1769; 0.9265 0.3460 0.4264; 0.8145 0.3431 0.6759; 0.9260 0.3529 0.9214; 0.8751 0.6074 0.1263; 0.8655 0.6083 0.3751; 0.8844 0.6025 0.6247; 0.8661 0.6449 0.8788; 0.8345 0.8516 0.1546; 0.9319 0.8417 0.4317; 0.8210 0.8430 0.6837"}}, "notes_on_the_results": {"doubts": ["The cell that is listed as the monoclinic phase is strongly distorted, and lies 33% of the way to the polar phase.", "In LDA, the monoclinic phase relaxed to a structure nearer to the tetragonal phase. It ended 0.22 Å rms from the pure tetragonal phase, with 0 atoms over 0.7 Å from its sites, and 16% of the way to the antipolar phase.", "The cell that is listed as tetragonal is so only on average. It has distorted with the cell's own period, and only 53% of the Hf and Zr that could have eight bonds keep them. An undistorted tetragonal phase would lie higher."]}, "run_times": ["one phase's search with PET-MAD, and its r²SCAN+rVV10 relaxations in our DFT code, 5 runs (94 atoms): 961 to 2,939 s each on 4 vCPUs (AMD EPYC).", "one phase's search with PET-MAD, and its r²SCAN+rVV10 relaxations in our DFT code, 5 runs (94 atoms): 1,600 to 6,716 s each on 8 vCPUs (AMD EPYC).", "tighter r²SCAN+rVV10 relaxations of the phases in our DFT code, 6 runs (94 atoms): 64 to 196 s each on 8 vCPUs (AMD EPYC 9755, Intel Xeon).", "one phase's r²SCAN+rVV10 relaxations in our DFT code as a clamped film, with starts and steps from PET-MAD, 5 runs (94 atoms): 154 to 525 s each on 8 vCPUs (AMD EPYC, AMD EPYC 9755, Intel Xeon).", "r²SCAN+rVV10 single points in our DFT code, with a search for lower electronic states and Bader charges (94 atoms): 1,868 s on 8 vCPUs (AMD EPYC 9755).", "the phases, bands and saddle relaxed again in r²SCAN, in our DFT code, with steps from PET-MAD (94 atoms): 1,980 s on 8 vCPUs (AMD EPYC 9755).", "tighter r²SCAN relaxations of the phases in our DFT code (94 atoms): 388 s on 8 vCPUs (AMD EPYC 9755).", "r²SCAN single points in our DFT code, with a search for lower electronic states (94 atoms): 927 s on 8 vCPUs (AMD EPYC 9755).", "the phases, bands and saddle relaxed again in PBEsol, in our DFT code, with steps from PET-MAD (94 atoms): 1,577 s on 8 vCPUs (AMD EPYC 9755).", "tighter PBEsol relaxations of the phases in our DFT code (94 atoms): 320 s on 8 vCPUs (AMD EPYC 9755).", "PBEsol single points in our DFT code, with a search for lower electronic states (94 atoms): 282 s on 8 vCPUs (AMD EPYC 9755).", "the phases, bands and saddle relaxed again in LDA, in our DFT code, with steps from PET-MAD (94 atoms): 1,904 s on 8 vCPUs (AMD EPYC 9755).", "tighter LDA relaxations of the phases in our DFT code (94 atoms): 192 s on 8 vCPUs (AMD EPYC 9755).", "LDA single points in our DFT code, with a search for lower electronic states (94 atoms): 153 s on 8 vCPUs (AMD EPYC 9755).", "HSE06 single points in our DFT code, with a search for lower electronic states (94 atoms): 73 s on one H100."]}